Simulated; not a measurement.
{"material": "SrHfO₃/Sr₀.₅Ca₀.₅HfO₃ on Sr₀.₅Ca₀.₅HfO₃(001)", "family": "junctions of perovskite oxides", "design": {"substrate": "Sr0.5Ca0.5HfO3", "face": "001", "first": "SrHfO3", "second": "Sr0.5Ca0.5HfO3"}, "junction": "SrHfO₃/Sr₀.₅Ca₀.₅HfO₃ on Sr₀.₅Ca₀.₅HfO₃(001)", "structure": "perovskite", "substrate": "Sr₀.₅Ca₀.₅HfO₃", "face": "(001)", "method": {"program": "dft", "version": "0.2.0 for most permittivities and relaxations of superlattices", "settings": "PAW at 520 eV. Each layer is relaxed in r²SCAN as a strained bulk crystal. Its band edges are those of a dielectric-dependent hybrid, which is PBE0 with its share of exact exchange set once to the inverse of the layer's electronic permittivity in r²SCAN. r²SCAN adds the shifts from a finer k-mesh and from spin–orbit coupling. The potentials at the atoms of an r²SCAN superlattice line up the two layers, whose middles are held while the interfaces relax, and the barriers are the mean of its two interfaces'."}, "check_against_measurements": {"summary": "The barrier for holes was compared with five measured junctions (Schafranek et al., 2011; Treske et al., 2015; Baniecki et al., 2017; Kim et al., 2019; Hoffmann et al., 2026), which are too few for a verdict. Two of the five are photoemission values that their authors think 0.3 and 0.4 eV too small, and two more junctions were left out since laboratories disagree. Its mean error was 0.58 eV in a value, more than the measured values' mean size of 0.34 eV, and 0.43 eV in a change between two junctions, which beats predicting no change (0.73 eV) only through one of the five. Two barriers calculated as 1.1 eV were measured as 0.16 and 0.30 eV, and one calculated as −0.54 eV as 0.15 eV. HSE06, which hadn't been chosen beforehand, did better on the same five, with 0.37 eV in a value and 0.16 eV in a change. The barrier for electrons did worse than predicting no change, with a mean error of 1.2 eV on six junctions, whose values were derived from valence offsets and gaps, or from tunnelling fits that their authors call underestimates (Kim et al., 2017 and 2019; Cho et al., 2021). Alloys and the gaps are unchecked.", "properties": {"barrier for holes": {"bar": "missed, with too few cases, an error in a change of 0.43 eV, against a bar of 0.35 and 0.73 for predicting no change, and an error in a value of 0.58 eV, against a bar of 0.17", "least_change_taken_as_resolved": "0.75 eV"}}, "failed": {"barrier for electrons": "an error in a change of 0.83 eV, against a bar of 0.13 and 0.27 for predicting no change"}}, "warnings": "An alloy is one small ordered cell, the interfaces are undoped, and the atoms don't vibrate. Whether a layer could be grown, or would relax its strain, separate or take another structure, is untested. Each bulk layer keeps a centre of inversion, so a ferroelectric is calculated unpolarised. The superlattice's free planes can polarise. In five junctions with a titanate, barring their moves in the plane changed the r²SCAN line-up by up to 0.05 eV. Relaxed in the DFT code's r²SCAN, eleven alloys' lattice constants lay from 0.1% below to 0.8% above the interpolated ones, so an alloy's strains can be out by that much. Two B cations in equal amounts are in rock-salt order, whose gap may be far from a random alloy's. The layers share an AO plane at one interface and a BO₂ plane at the other, and the barriers are the mean of the two. Those planes leave no charge even where the cations' valences differ, so any electron gas is left out.", "definitions": "The barrier for electrons is the second layer's conduction edge less the first's, and that for holes is the first's valence edge less the second's. Of the four methods, the last is the result, and the only one that the check against measurements speaks of. The substrate only sets the lattice in the plane. Strain is positive under tension, against a lattice that in an alloy is interpolated linearly between calculated ones.", "barriers_from_the_first_layer_into_the_second_eV": {"r²SCAN": {"electrons": 0.085, "holes": -0.002}, "HSE06": {"electrons": 0.107, "holes": -0.02}, "dielectric-dependent hybrid": {"electrons": 0.108, "holes": -0.019}, "that hybrid with spin–orbit coupling": {"electrons": 0.133, "holes": -0.015}}, "calculated_alignment": "between straddling and staggered, as one barrier is under 0.1 eV", "layers": [{"material": "SrHfO₃", "is_an_ordered_model_of_an_alloy": false, "strains_along_the_cell_vectors_in_the_plane_percent": [-1.21, -1.21], "principal_strains_in_the_plane_percent": [-1.21, -1.21], "strain_along_the_growth_percent": 0.76, "mean_bonds_A": {"Hf–O": 2.073}, "mean_B_O_B_angles_degrees": {"in the plane": 156.0, "across the plane": 159.4}, "electronic_permittivity_r2scan": 4.09, "share_of_exact_exchange": 0.245, "orbitals_of_the_edges_r2scan": {"valence": {"O 2p": 0.978, "Hf 5p": 0.009, "Hf 4f": 0.01}, "conduction": {"O 2p": 0.024, "Hf 5d": 0.975}}, "gap_eV": {"r²SCAN": 4.692, "HSE06": 5.776, "dielectric-dependent hybrid": 6.476, "that hybrid with spin–orbit coupling": 6.374}, "structure_before_relaxing_A": {"symbols": ["O", "O", "O", "O", "O", "O", "O", "O", "O", "O", "O", "O", "Hf", "Hf", "Hf", "Hf", "Sr", "Sr", "Sr", "Sr"], "cell": [[5.71, 0.0, 0.0], [0.0, 5.71, 0.0], [0.0, 0.0, 8.233977]], "positions": [[1.28475, 1.57025, -0.205853], [4.13975, 1.28475, 0.205853], [1.57025, 4.42525, -0.205853], [4.42525, 4.13975, 0.205853], [0.285495, 0.0, 2.058494], [2.569505, 2.855, 2.058494], [1.28475, 1.57025, 4.322842], [4.13975, 1.28475, 3.911135], [1.57025, 4.42525, 4.322842], [4.42525, 4.13975, 3.911135], [-0.285495, 0.0, 6.175483], [3.140495, 2.855, 6.175483], [0.0, 0.0, 0.0], [2.855, 2.855, 0.0], [0.0, 0.0, 4.116989], [2.855, 2.855, 4.116989], [2.855, 0.0, 2.058494], [0.0, 2.855, 2.058494], [2.855, 0.0, 6.175483], [0.0, 2.855, 6.175483]]}, "structure_after_relaxing_A": {"symbols": ["O", "O", "O", "O", "O", "O", "O", "O", "O", "O", "O", "O", "Hf", "Hf", "Hf", "Hf", "Sr", "Sr", "Sr", "Sr"], "cell": [[5.71, 0.0, 0.0], [0.0, 5.71, 0.0], [0.0, 0.0, 8.236504]], "positions": [[1.197719, 1.657606, 7.957853], [4.052719, 1.197394, 0.278651], [1.657281, 4.512606, 7.957853], [4.512281, 4.052394, 0.278651], [0.366024, 0.080607, 2.059126], [2.488976, 2.935607, 2.059126], [1.197719, 1.657606, 4.396903], [4.052719, 1.197394, 3.839601], [1.657281, 4.512606, 4.396903], [4.512281, 4.052394, 3.839601], [5.343976, -0.080607, 6.177378], [3.221024, 2.774393, 6.177378], [0.0, -0.0, 0.0], [2.855, 2.855, 0.0], [0.0, -0.0, 4.118252], [2.855, 2.855, 4.118252], [2.879706, -0.150712, 2.059126], [-0.024706, 2.704288, 2.059126], [2.830294, 0.150712, 6.177378], [0.024706, 3.005712, 6.177378]]}}, {"material": "Sr₀.₅Ca₀.₅HfO₃", "is_an_ordered_model_of_an_alloy": true, "strains_along_the_cell_vectors_in_the_plane_percent": [0.0, 0.0], "principal_strains_in_the_plane_percent": [0.0, 0.0], "strain_along_the_growth_percent": 0.19, "mean_bonds_A": {"Hf–O": 2.083}, "mean_B_O_B_angles_degrees": {"in the plane": 151.8, "across the plane": 151.9}, "electronic_permittivity_r2scan": 4.09, "share_of_exact_exchange": 0.245, "orbitals_of_the_edges_r2scan": {"valence": {"O 2p": 0.981, "Hf 5p": 0.007, "Hf 4f": 0.009}, "conduction": {"O 2p": 0.031, "Hf 5d": 0.968}}, "gap_eV": {"r²SCAN": 4.775, "HSE06": 5.863, "dielectric-dependent hybrid": 6.564, "that hybrid with spin–orbit coupling": 6.492}, "structure_before_relaxing_A": {"symbols": ["O", "O", "O", "O", "O", "O", "O", "O", "O", "O", "O", "O", "Hf", "Hf", "Hf", "Hf", "Sr", "Ca", "Sr", "Ca"], "cell": [[5.71, 0.0, 0.0], [0.0, 5.71, 0.0], [0.0, 0.0, 8.076]], "positions": [[1.28475, 1.57025, -0.201879], [4.13975, 1.28475, 0.201879], [1.57025, 4.42525, -0.201879], [4.42525, 4.13975, 0.201879], [0.28553, 0.0, 2.019], [2.56947, 2.855, 2.019], [1.28475, 1.57025, 4.239879], [4.13975, 1.28475, 3.836121], [1.57025, 4.42525, 4.239879], [4.42525, 4.13975, 3.836121], [-0.28553, 0.0, 6.057], [3.14053, 2.855, 6.057], [0.0, 0.0, 0.0], [2.855, 2.855, 0.0], [0.0, 0.0, 4.038], [2.855, 2.855, 4.038], [2.855, 0.0, 2.019], [0.0, 2.855, 2.019], [2.855, 0.0, 6.057], [0.0, 2.855, 6.057]]}, "structure_after_relaxing_A": {"symbols": ["O", "O", "O", "O", "O", "O", "O", "O", "O", "O", "O", "O", "Hf", "Hf", "Hf", "Hf", "Sr", "Ca", "Sr", "Ca"], "cell": [[5.71, 0.0, 0.0], [0.0, 5.71, 0.0], [0.0, 0.0, 8.091514]], "positions": [[1.161416, 1.694394, 7.667524], [4.02748, 1.173497, 0.265478], [1.68252, 4.536503, 7.826037], [4.548584, 4.015606, 0.42399], [0.415022, 0.261975, 2.022879], [2.334186, 2.880703, 2.022879], [1.161416, 1.694394, 4.469747], [4.02748, 1.173497, 3.78028], [1.68252, 4.536503, 4.311235], [4.548584, 4.015606, 3.621767], [5.294978, -0.261975, 6.068636], [3.375814, 2.829297, 6.068636], [0.0, 0.0, -0.0], [2.855, 2.855, -0.0], [0.0, 0.0, 4.045757], [2.855, 2.855, 4.045757], [2.888147, -0.187887, 2.022879], [-0.024605, 2.652103, 2.022879], [2.821853, 0.187887, 6.068636], [0.024605, 3.057897, 6.068636]]}}], "superlattice": {"thicknesses_A": {"Sr₀.₅Ca₀.₅HfO₃": 22.3, "SrHfO₃": 26.8}, "atoms_held": [1, 3, 6, 8, 11, 14, 17, 20, 23, 26, 29, 31, 34, 36, 39, 42, 45, 48, 51, 53, 56, 59, 63, 66, 70, 73, 76, 79, 82, 85, 89, 92, 95, 98, 102, 105, 108, 111, 115, 118], "structure_before_relaxing_A": {"symbols": ["O", "O", "O", "O", "O", "O", "O", "O", "O", "O", "O", "O", "O", "O", "O", "O", "O", "O", "O", "O", "O", "O", "O", "O", "O", "O", "O", "O", "O", "O", "O", "O", "O", "Hf", "Hf", "Hf", "Hf", "Hf", "Hf", "Hf", "Hf", "Hf", "Hf", "Hf", "Sr", "Sr", "Sr", "Ca", "Ca", "Ca", "Sr", "Sr", "Ca", "Ca", "Ca", "O", "O", "O", "O", "O", "O", "O", "O", "O", "O", "O", "O", "O", "O", "O", "O", "O", "O", "O", "O", "O", "O", "O", "O", "O", "O", "O", "O", "O", "O", "O", "O", "O", "O", "O", "O", "O", "O", "O", "Hf", "Hf", "Hf", "Hf", "Hf", "Hf", "Hf", "Hf", "Hf", "Hf", "Hf", "Hf", "Hf", "Sr", "Sr", "Sr", "Sr", "Sr", "Sr", "Sr", "Sr", "Sr", "Sr", "Sr", "Sr", "Sr"], "cell": [[5.71, 0.0, 0.0], [0.0, 5.71, 0.0], [0.0, 0.0, 49.020302]], "positions": [[1.161416, 1.694394, 48.596311], [1.161416, 1.694394, 7.667524], [1.161416, 1.694394, 15.759038], [4.02748, 1.173497, 8.356992], [4.02748, 1.173497, 16.448506], [1.68252, 4.536503, 48.754824], [1.68252, 4.536503, 7.826037], [1.68252, 4.536503, 15.917551], [4.548584, 4.015606, 8.515504], [4.548584, 4.015606, 16.607018], [0.415022, 0.261975, 2.022879], [0.415022, 0.261975, 10.114393], [0.415022, 0.261975, 18.205907], [2.334186, 2.880703, 2.022879], [2.334186, 2.880703, 10.114393], [2.334186, 2.880703, 18.205907], [1.161416, 1.694394, 4.469747], [1.161416, 1.694394, 12.561261], [1.161416, 1.694394, 20.652775], [4.02748, 1.173497, 3.78028], [4.02748, 1.173497, 11.871794], [4.02748, 1.173497, 19.963308], [1.68252, 4.536503, 4.311235], [1.68252, 4.536503, 12.402749], [1.68252, 4.536503, 20.494263], [4.548584, 4.015606, 3.621767], [4.548584, 4.015606, 11.713281], [4.548584, 4.015606, 19.804795], [5.294978, 5.448025, 6.068636], [5.294978, 5.448025, 14.16015], [3.375814, 2.829297, 6.068636], [3.375814, 2.829297, 14.16015], [3.375814, 2.829297, 22.251664], [0.0, -0.0, -0.0], [0.0, -0.0, 8.091514], [0.0, -0.0, 16.183028], [2.855, 2.855, 8.091514], [2.855, 2.855, 16.183028], [0.0, -0.0, 4.045757], [0.0, -0.0, 12.137271], [0.0, -0.0, 20.228785], [2.855, 2.855, 4.045757], [2.855, 2.855, 12.137271], [2.855, 2.855, 20.228785], [2.888147, 5.522113, 2.022879], [2.888147, 5.522113, 10.114393], [2.888147, 5.522113, 18.205907], [5.685395, 2.652103, 2.022879], [5.685395, 2.652103, 10.114393], [5.685395, 2.652103, 18.205907], [2.821853, 0.187887, 6.068636], [2.821853, 0.187887, 14.16015], [0.024605, 3.057897, 6.068636], [0.024605, 3.057897, 14.16015], [0.024605, 3.057897, 22.251664], [1.197719, 1.657606, 24.032138], [1.197719, 1.657606, 32.268642], [1.197719, 1.657606, 40.505146], [4.052719, 1.197394, 24.589441], [4.052719, 1.197394, 32.825944], [4.052719, 1.197394, 41.062448], [4.052719, 1.197394, 0.278651], [1.657281, 4.512606, 24.032138], [1.657281, 4.512606, 32.268642], [1.657281, 4.512606, 40.505146], [4.512281, 4.052394, 24.589441], [4.512281, 4.052394, 32.825944], [4.512281, 4.052394, 41.062448], [4.512281, 4.052394, 0.278651], [0.366024, 0.080607, 26.369915], [0.366024, 0.080607, 34.60642], [0.366024, 0.080607, 42.842924], [2.488976, 2.935607, 26.369915], [2.488976, 2.935607, 34.60642], [2.488976, 2.935607, 42.842924], [1.197719, 1.657606, 28.707693], [1.197719, 1.657606, 36.944197], [1.197719, 1.657606, 45.1807], [4.052719, 1.197394, 28.150391], [4.052719, 1.197394, 36.386894], [4.052719, 1.197394, 44.623398], [1.657281, 4.512606, 28.707693], [1.657281, 4.512606, 36.944197], [1.657281, 4.512606, 45.1807], [4.512281, 4.052394, 28.150391], [4.512281, 4.052394, 36.386894], [4.512281, 4.052394, 44.623398], [5.343976, 5.629393, 22.251664], [5.343976, 5.629393, 30.488167], [5.343976, 5.629393, 38.724672], [5.343976, 5.629393, 46.961175], [3.221024, 2.774393, 30.488167], [3.221024, 2.774393, 38.724672], [3.221024, 2.774393, 46.961175], [0.0, 0.0, 24.31079], [0.0, 0.0, 32.547293], [0.0, 0.0, 40.783798], [2.855, 2.855, 24.31079], [2.855, 2.855, 32.547293], [2.855, 2.855, 40.783798], [2.855, 2.855, 0.0], [0.0, 0.0, 28.429042], [0.0, 0.0, 36.665546], [0.0, 0.0, 44.90205], [2.855, 2.855, 28.429042], [2.855, 2.855, 36.665546], [2.855, 2.855, 44.90205], [2.879706, 5.559288, 26.369915], [2.879706, 5.559288, 34.60642], [2.879706, 5.559288, 42.842924], [5.685294, 2.704288, 26.369915], [5.685294, 2.704288, 34.60642], [5.685294, 2.704288, 42.842924], [2.830294, 0.150712, 22.251664], [2.830294, 0.150712, 30.488167], [2.830294, 0.150712, 38.724672], [2.830294, 0.150712, 46.961175], [0.024706, 3.005712, 30.488167], [0.024706, 3.005712, 38.724672], [0.024706, 3.005712, 46.961175]]}, "structure_after_relaxing_A": {"symbols": ["O", "O", "O", "O", "O", "O", "O", "O", "O", "O", "O", "O", "O", "O", "O", "O", "O", "O", "O", "O", "O", "O", "O", "O", "O", "O", "O", "O", "O", "O", "O", "O", "O", "Hf", "Hf", "Hf", "Hf", "Hf", "Hf", "Hf", "Hf", "Hf", "Hf", "Hf", "Sr", "Sr", "Sr", "Ca", "Ca", "Ca", "Sr", "Sr", "Ca", "Ca", "Ca", "O", "O", "O", "O", "O", "O", "O", "O", "O", "O", "O", "O", "O", "O", "O", "O", "O", "O", "O", "O", "O", "O", "O", "O", "O", "O", "O", "O", "O", "O", "O", "O", "O", "O", "O", "O", "O", "O", "O", "Hf", "Hf", "Hf", "Hf", "Hf", "Hf", "Hf", "Hf", "Hf", "Hf", "Hf", "Hf", "Hf", "Sr", "Sr", "Sr", "Sr", "Sr", "Sr", "Sr", "Sr", "Sr", "Sr", "Sr", "Sr", "Sr"], "cell": [[5.71, 0.0, 0.0], [0.0, 5.71, 0.0], [0.0, 0.0, 49.020302]], "positions": [[1.21668, 1.644857, 48.676601], [1.161416, 1.694394, 7.667524], [1.161587, 1.694526, 15.762603], [4.02748, 1.173497, 8.356992], [4.025996, 1.172715, 16.452276], [1.684497, 4.528053, 48.73321], [1.68252, 4.536503, 7.826037], [1.682308, 4.536628, 15.921198], [4.548584, 4.015606, 8.515504], [4.548702, 4.015688, 16.613698], [0.411415, 0.239765, 2.024826], [0.415022, 0.261975, 10.114393], [0.413835, 0.263775, 18.213846], [2.337601, 2.902192, 2.022379], [2.334186, 2.880703, 10.114393], [2.336345, 2.883658, 18.214883], [1.160399, 1.694427, 4.459242], [1.161416, 1.694394, 12.561261], [1.156273, 1.702622, 20.667906], [4.027146, 1.172611, 3.771681], [4.02748, 1.173497, 11.871794], [4.02432, 1.173574, 19.971151], [1.684956, 4.537079, 4.319114], [1.68252, 4.536503, 12.402749], [1.685818, 4.542117, 20.509223], [4.552661, 4.010139, 3.61849], [4.548584, 4.015606, 11.713281], [4.550899, 4.015878, 19.828323], [5.292734, 5.447323, 6.06831], [5.294978, 5.448025, 14.16015], [3.376414, 2.825121, 6.067423], [3.375814, 2.829297, 14.16015], [3.366636, 2.813642, 22.268092], [0.01221, -0.006927, -0.002111], [0.0, 0.0, 8.091514], [-0.000201, 0.000677, 16.187481], [2.855, 2.855, 8.091514], [2.854707, 2.855032, 16.187194], [-0.000512, -0.003886, 4.045176], [0.0, 0.0, 12.137271], [0.000169, 0.00398, 20.240965], [2.857397, 2.858876, 4.044431], [2.855, 2.855, 12.137271], [2.85067, 2.852119, 20.24203], [2.888589, 5.531733, 2.008749], [2.888147, 5.522113, 10.114393], [2.888637, 5.520673, 18.214765], [5.689255, 2.638968, 2.01824], [5.685395, 2.652103, 10.114393], [5.683845, 2.654507, 18.217976], [2.821865, 0.190491, 6.068045], [2.821853, 0.187887, 14.16015], [0.025888, 3.057014, 6.065745], [0.024605, 3.057897, 14.16015], [0.015866, 3.067546, 22.27275], [1.151902, 1.701014, 23.913107], [1.197719, 1.657606, 32.268642], [1.197862, 1.657692, 40.502868], [4.023568, 1.182658, 24.576923], [4.052719, 1.197394, 32.825944], [4.052726, 1.197749, 41.062116], [4.065686, 1.200153, 0.265857], [1.650354, 4.518817, 24.03573], [1.657281, 4.512606, 32.268642], [1.656989, 4.51276, 40.507451], [4.497615, 4.064618, 24.635829], [4.512281, 4.052394, 32.825944], [4.511719, 4.053281, 41.063764], [4.555846, 4.015151, 0.382911], [0.377783, 0.115688, 26.355588], [0.366024, 0.080607, 34.60642], [0.36658, 0.087809, 42.843902], [2.476721, 2.906401, 26.357293], [2.488976, 2.935607, 34.60642], [2.486284, 2.930545, 42.84342], [1.200241, 1.654689, 28.718447], [1.197719, 1.657606, 36.944197], [1.206962, 1.64947, 45.19317], [4.055685, 1.199355, 28.149556], [4.052719, 1.197394, 36.386894], [4.057153, 1.203608, 44.629786], [1.654743, 4.50982, 28.690377], [1.657281, 4.512606, 36.944197], [1.651677, 4.50986, 45.174896], [4.505081, 4.059696, 28.131612], [4.512281, 4.052394, 36.386894], [4.507183, 4.059035, 44.602381], [5.304527, 5.471862, 22.265523], [5.346533, 5.624846, 30.483], [5.343976, 5.629393, 38.724672], [5.327088, 5.598795, 46.963102], [3.220105, 2.779268, 30.483532], [3.221024, 2.774393, 38.724672], [3.238157, 2.804281, 46.961126], [-0.012212, 0.006397, 24.296793], [0.0, 0.0, 32.547293], [3.1e-05, 0.00088, 40.784386], [2.852619, 2.862418, 24.292823], [2.855, 2.855, 32.547293], [2.854907, 2.855248, 40.784517], [2.855827, 2.848165, 0.002022], [0.002254, 0.002709, 28.420173], [0.0, 0.0, 36.665546], [-0.002872, -0.00143, 44.902735], [2.852626, 2.850136, 28.420354], [2.855, 2.855, 36.665546], [2.857524, 2.860917, 44.903029], [2.886922, 5.546046, 26.370331], [2.879706, 5.559288, 34.60642], [2.880309, 5.561845, 42.844292], [5.679008, 2.706951, 26.361352], [5.685294, 2.704288, 34.60642], [5.68615, 2.704155, 42.840412], [2.820812, 0.17777, 22.281314], [2.829154, 0.148246, 30.482037], [2.830294, 0.150712, 38.724672], [2.822288, 0.165641, 46.946732], [0.024165, 3.005932, 30.486683], [0.024706, 3.005712, 38.724672], [0.031028, 3.002721, 46.957807]]}}, "run_times": ["r²SCAN relaxation of a strained layer in the DFT code, 4 runs (20 atoms): 41 to 128 s each on 16 vCPUs (AMD EPYC, Intel Xeon).", "r²SCAN bands and permittivity of a strained layer in the DFT code, 2 runs (20 atoms): 88 to 122 s each on 16 vCPUs (AMD EPYC).", "r²SCAN, HSE06, dielectric-dependent hybrid and spin–orbit levels of a strained layer in the DFT code, 2 runs (20 atoms): 157 to 254 s each on 16 vCPUs (AMD EPYC).", "r²SCAN relaxation of the superlattice (120 atoms): 437 s on 16 vCPUs (Intel Xeon)."]}